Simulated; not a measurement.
{"formula": "ZrVCl6", "space_group": "P-31c", "property": "band gap", "method": {"name": "HSE06, without phonons or spin–orbit coupling", "program": "dft", "known_error": "In our tests on 44 magnetic insulators of 3d metals, HSE06 missed the measured gap, mostly an edge of absorption, by 0.7 eV on average, and was usually too wide."}, "notes": ["Excitations within a partly filled d shell can absorb light far below this gap.", "The remaining notes are on the crystal's structure and ground state.", "r²SCAN+U+rVV10 can choose the wrong magnetic order, or give one to a crystal that really has none."], "caution": "The crystal's structure or ground state is in some doubt; see the notes after the results.", "values": {"band_gap_eV": 2.69, "gap_type": "direct", "valence_top_at": "M", "conduction_bottom_at": "M", "least_direct_gap_eV": 2.69, "sizes_of_the_largest_moments_within_atomic_spheres_μB": {"V": 2.46}}, "structure": {"cell": {"a": 6.227, "c": 11.737}, "sites": [["Zr", "2c", "1/3", "2/3", 0.25], ["V", "2a", 0, 0, 0.25], ["Cl", "12i", 0.0141, 0.3343, 0.1289]], "relaxed_in": "r²SCAN+U+rVV10 (U = 1 eV on V)", "starting_structure": "a calculated one, made by putting other elements into a structure from the Materials Project or the Crystallography Open Database and relaxing it with the learned potential PET-OMat"}, "ground_state": {"method": "r²SCAN+U+rVV10", "program": "dft", "energy_above_hull_meV_per_atom": 0, "band_gap_eV": 1.88, "magnetic_order": "antiferromagnetic", "kind_of_order_is_decided_in_this_method": false}, "notes_on_the_results": {"notes": ["The remaining notes are on the crystal's structure and ground state.", "The magnetic order is undecided, since the lowest states are too close to rank with confidence.", "The gap depends on the order: in r²SCAN+U+rVV10 and on the same k-points, another state, with a net moment of 3.0 μB per formula unit, has a gap that is 0.07 eV narrower."]}, "run_times": {"this_property": ["HSE06 single point with band energies (16 atoms, 32 k-points, bands at 1 k-point, spin-polarised): 1.8 min on 16 vCPUs (Intel Xeon)."]}}